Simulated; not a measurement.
{"formula": "BiRh(SeO3)3", "space_group": "P2_12_12_1", "property": "refractive index and optical absorption", "method": {"name": "r²SCAN by independent particles, moved to HSE06's gap, without excitons, local fields, phonons or spin–orbit coupling", "program": "dft", "known_error": "In our tests on 54 crystals with direct gaps over 1.2 eV, it missed the refractive index measured below the gap by 3% on average, while Abbe numbers were about a quarter too high, and absorption near the edge was often only half the measured."}, "notes": ["If p, d or f levels of Bi form a band edge, spin–orbit coupling mixes them, which can brighten a weak or forbidden transition, though not one that parity forbids, and can shrink the spread between polarisations.", "If this gap lies between the filled and the empty d levels of Rh, excitations within that shell can absorb light far below it.", "The onsets share the error of HSE06's gap. In our tests on 13 compounds of Ru, Rh or Os without moments, to which it gave under 2.3 eV, HSE06's gap was always wider than the measured one, by 0.35 eV on average.", "Coordinates of k are in the reciprocal axes of the conventional cell.", "The remaining notes are on the crystal's structure and ground state.", "In our tests on compounds of Rh, Ir, Pd, Pt or Au with oxygen or a halogen, the gap in r²SCAN was typically 30 to 50% narrower than HSE06's, which may itself be too wide.", "With spin–orbit coupling a gap in r²SCAN is usually too narrow, so it needn't be nearer the real one than the gap without."], "caution": "Some of these results are doubtful; see the notes after them.", "structure": {"cell": {"a": 7.568, "b": 8.69, "c": 12.748}, "sites": [["Bi", "4a", 0.2213, 0.2038, 0.4721], ["Rh", "4a", 0.2478, 0.7761, 0.6722], ["Se", "4a", 0.0655, 0.4499, 0.6784], ["Se", "4a", 0.0693, 0.9033, 0.2253], ["Se", "4a", 0.0887, 0.4054, 0.9555], ["O", "4a", 0.0317, 0.6427, 0.6717], ["O", "4a", 0.0405, 0.0788, 0.1679], ["O", "4a", 0.0419, 0.3947, 0.5483], ["O", "4a", 0.0817, 0.6042, 0.9532], ["O", "4a", 0.1292, 0.3873, 0.0859], ["O", "4a", 0.1382, 0.8868, 0.5465], ["O", "4a", 0.1452, 0.3393, 0.2967], ["O", "4a", 0.1507, 0.9104, 0.7878], ["O", "4a", 0.1748, 0.7947, 0.1325]], "relaxed_in": "r²SCAN", "starting_structure": "a guess, made by putting other elements into another crystal's structure, and relaxing or resizing it with learned potentials"}, "values": {"refractive_index_at_long_wavelengths": 2.05, "electronic_permittivity": 4.2, "refractive_index_at_589_nm": 2.11, "refractive_index_at_589_nm_by_polarisation": {"along a": 2.1, "along b": 2.14, "along c": 2.08}, "birefringence_at_long_wavelengths": 0.05, "birefringence_at_589_nm": 0.057, "abbe_number": 24, "onset_of_direct_absorption_at_1_per_μm_eV": 3.64, "onset_above_band_gap_eV": 0.29, "onset_of_direct_absorption_at_10_per_μm_eV": 4.69, "direct_absorption_at_589_nm_per_μm": 0, "efficiency_of_an_ideal_solar_cell_0.5_μm_thick_by_direct_absorption_percent": 0.8}, "ground_state": {"method": "r²SCAN", "program": "dft", "energy_above_hull_meV_per_atom": 0, "magnetic_order": "none"}, "notes_on_the_results": {"notes": ["Every transition is moved up by 1.47 eV, which makes the least direct gap 3.41 eV, as in HSE06. The band gap in HSE06 is 3.35 eV, and without phonons nothing is absorbed between the two.", "The transition across r²SCAN's least direct gap, at a point near k = (0.22, 0, 0), is forbidden or nearly so: its Kane energy 2|p|²/m is under 0.01 eV. The first transition at that point whose mean Kane energy is 1 eV or more lies 2.46 eV higher.", "Some polarisation reaches 1 per μm at 3.61 eV, and at 3.71 eV all of them do, a spread of 0.11 eV. By axis, it is first reached at 3.63 eV along a, 3.61 eV along b and 3.71 eV along c.", "Up to 10 eV, the mean ε₂, smoothed by 0.1 eV, has a peak of 6.2 at 6.5 eV.", "Spin–orbit coupling, which is left out, narrows the least direct gap by 0.33 eV, and may move the onsets by as much. A solar cell's efficiency could be far from this one.", "The remaining notes are on the crystal's structure and ground state.", "The ground state's band edges weren't searched for again with spin–orbit coupling, so its gap with that may be too wide."]}, "run_times": {"this_property": ["HSE06 single point with band energies (56 atoms, 12 k-points, bands at 7 k-points): 1.7 min on 32 vCPUs (AMD EPYC).", "r²SCAN single point with independent-particle optics (56 atoms, 24 k-points, 12-point k-mesh for the optics, 463 bands, k·p interpolation between the k-points): 1.7 min on 16 vCPUs (AMD EPYC).", "r²SCAN single point with independent-particle optics (56 atoms, 24 k-points, 1 k-point for the optics, 101 empty bands): 87 s on 16 vCPUs (AMD EPYC).", "Together these used 1.7 vCPU-hours."]}}